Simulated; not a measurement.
{"formula": "NaAgPuBr5", "space_group": "C2/c", "property": "orbital make-up of the electronic states", "method": {"name": "r²SCAN+U (U = 1 eV on Pu), with Löwdin's projections of the states", "program": "dft", "known_error": "We haven't tested it with a U on an f shell, and without a U another choice of orbitals often changes a share by 10 to 60% of itself, and typically moves a centre by 0.1 eV, or by 0.3 for an early metal's d and 0.7 for a metal's p."}, "notes": ["The DFT code projects the states on free atoms' orbitals, made orthogonal by Löwdin's method, and our own script averages over energy, so counts and shares are approximate.", "A shell's centre is the mean energy of the middle 80% of its filled states, over all its element's atoms, and its marks are the means around their 10% and 90% points. Its count includes its share of the bonds, so a formally empty shell has one too.", "Energies are from the valence-band top, and states are counted down to −12 eV, or −17 for Pu 6d and Br 4p. A shell may have gaps between its marks, so its centre is a mean and needn't be a level. Weight in a distant band can pull a mark far out, and the centre too.", "The U lowers the filled states of the shell that it acts on and raises the empty ones, so these figures depend on its size.", "In reality the 5f states of Pu are much changed by spin–orbit coupling and by correlation, which are left out, so their figures are only a rough guide.", "The shares of the highest filled and the lowest empty state are means over any states that are degenerate with them. Those within 0.3 eV can differ, since a flatter band nearby can outweigh that state.", "The rest of the states lies in shells that aren't named, such as most elements' outer s, or in no orbital, as between the atoms. Most metals' empty p shells aren't projected on, so their neighbours' counts and shares take in part of that weight.", "The d shell of Pu is wide enough to take in part of the neighbours' states, so its weight in the filled states can be too high.", "These states are calculated without spin–orbit coupling, which would split Br 4p.", "The remaining notes are on the crystal's structure and ground state.", "With spin–orbit coupling a gap in r²SCAN+U is usually too narrow, so it needn't be nearer the real one than the gap without.", "r²SCAN+U can choose the wrong magnetic order, or give one to a crystal that really has none."], "caution": "The crystal's structure or ground state is in some doubt; see the notes after the results.", "structure": {"cell": {"a": 8.14, "b": 13.463, "c": 10.533, "beta": 109.12}, "sites": [["Na", "4e", 0, 0.4443, 0.25], ["Ag", "4e", 0, 0.7225, 0.25], ["Pu", "4a", 0, 0, 0], ["Br", "4e", 0, 0.0914, 0.25], ["Br", "8f", 0.1657, 0.4059, 0.9557], ["Br", "8f", 0.1911, 0.1692, 0.6375]], "relaxed_in": "r²SCAN+U (U = 1 eV on Pu)", "starting_structure": "a calculated one from the Alexandria database"}, "values": {"filled_shells": {"Ag 4d": {"electrons_per_atom": 9.9, "centre_eV": -2.07, "lower_mark_eV": -3.3, "upper_mark_eV": -0.7}, "Pu 6d": {"electrons_per_atom": 1.8, "centre_eV": null, "lower_mark_eV": null, "upper_mark_eV": -1.5}, "Pu 5f": {"electrons_per_atom": 5.3, "centre_eV": -0.65, "lower_mark_eV": -1.9, "upper_mark_eV": -0.1}, "Br 4p": {"electrons_per_atom": 5.4, "centre_eV": -2.15, "lower_mark_eV": -3.4, "upper_mark_eV": -0.9}}, "shares_within_0.3_eV_of_the_valence_band_top_percent": {"Pu 5f": 83, "Br 4p": 13, "Ag 4d": 3, "the rest": 1}, "shares_within_0.3_eV_of_the_conduction_band_bottom_percent": {"Pu 5f": 92, "Br 4p": 7, "the rest": 1}, "shares_of_the_highest_filled_state_percent": {"Pu 5f": 59, "Br 4p": 33, "Ag 4d": 7, "the rest": 1}, "shares_of_the_lowest_empty_state_percent": {"Pu 5f": 94, "Br 4p": 4, "the rest": 1}, "other_spins_edge_below_the_valence_band_top_eV": 0.52, "other_spins_edge_above_the_conduction_band_bottom_eV": 1.51, "top_and_bottom_have_opposite_spins": false}, "ground_state": {"method": "r²SCAN+U", "program": "dft", "energy_above_hull_meV_per_atom": 42, "magnetic_order": "ferromagnetic", "kind_of_order_is_decided_in_this_method": false}, "notes_on_the_results": {"notes": ["Part of Pu 6d lies far down, among the s bands, which pull its lower mark down to −14.3 eV, and can pull its centre too, which comes out at −4.68 eV, so neither is given as a value.", "The remaining notes are on the crystal's structure and ground state.", "The ground state's moments on plutonium are the spins alone, without the orbital moments that spin–orbit coupling brings. The real moments on plutonium, and their order, may be quite different, or they may vanish.", "The magnetic order is undecided, since the lowest states are too close to rank with confidence.", "The gap depends on the order: in r²SCAN+U and on the same k-points, another state, with opposed spins and no net moment, has a gap that is 0.05 eV wider.", "The electrons with a U may settle in several states, and this is the lowest that a search found in this cell."]}, "run_times": {"this_property": ["r²SCAN+U single point with density of states (16 atoms, 48 k-points, 486-point k-mesh for the density of states, spin-polarised): 3.4 min on 16 vCPUs (Intel Xeon)."]}}